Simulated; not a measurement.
{"property": "core-level binding energies and their shifts (XPS)", "surface": "bare cubic TaN(100), distorted", "species": "HNMe2 (dimethylamine), adsorbed whole. Its N is bonded to 1 Ta of the surface.", "series": ["Core levels after adsorption of ammonia and the methylamines on bare cubic TaN(100), distorted, changing the number of methyl groups", "Core levels after adsorption of the secondary amines on bare cubic TaN(100), distorted, changing the alkyl groups", "Core levels after adsorption of HNMe2 on the bare (100) faces of cubic nitrides and carbides, changing the compound"], "slab": "The slab was cut from the bulk crystal, with 3 atomic layers. The lowest is held at the bulk's places. The best arrangements from annealing with the learned potential PET-MAD-S were at most 0.01 eV lower in DFT. Here its cell has 48 Ta, 49 N, 2 C and 7 H in all, on 1.54 nm², which makes 0.65 of the added species per nm². Real cubic TaN has vacancies. This perfect, thin slab distorts, which lifts one top N in four and lowers the energy by about 0.17 eV for each top Ta. That pattern is this cell's, not a measured one, and an adsorbate can change it. The clean face is metastable, as a rearranged form of a slab of 64 atoms lies about 0.9 eV lower in r²SCAN+rVV10.", "definition": "A binding energy is the energy that takes one electron out of that atom's core shell, with the other electrons relaxed and the nuclei held, as in the main line of an X-ray photoelectron spectrum (XPS). It counts from the Fermi level. For a shift from a gas, the clean face's work function is added. A shift is this line less the other, so that a positive one is a higher binding energy. Its initial-state part is the change in the depth of the shell's Kohn–Sham level without a hole, and its final-state part is the rest, which is negative where the hole is better screened. Satellites, multiplets and vibrations are left out.", "method": "Plane-wave PAW DFT in VASP 6.6.1, in r²SCAN, RPBE and PBEsol, all on that one structure, with a cutoff of 450 eV, real-space projectors, Gaussian smearing of 0.15 eV, a Γ-centred 3×3 mesh, and the Coulomb kernel cut off across the vacuum. The PAW files are Ta_pv, N_GW, C and H. Each energy is the difference of two self-consistent total energies, with and without the hole (ΔSCF). The hole is spherical and has no spin, and the rest of the core is frozen. The runs have no spin. The electron goes to the Fermi level. Our own classical correction, for a charge and its mirror image with the calculated dipole, takes out the repulsion of the hole's periodic images. Charges are Bader's, from critic2, and count the hole's own. They're only a rough guide to a shift, since a hole makes its atom's basin swell, and the border between two atoms of one element moves easily. So a species' gain of Bader electrons overstates what the hole draws from the slab, most of all where its atom is bonded to the surface. A bond here is a distance within about 0.4 Å of the sum of two covalent radii.", "scale": "The calculation gives only differences, so each functional is made to match one measured line of each element, which no shift depends on: N 1s at 405.52 eV in NH3 gas (as given by Jana and Herbert, 2023); C 1s at 290.84 eV in CH4 gas (as given by Wang and Chong, 2025); Ta 4f7/2 at 21.6 eV from the Fermi level in tantalum (as given by the X-Ray Data Booklet).", "known_errors": "Our lab check was on faces of metals, clean and with atoms or small molecules. r²SCAN missed 19 measured shifts of the substrate's own top atoms by 0.07 eV on average, or 20% of their mean size (RPBE by 0.06 eV and PBEsol by 0.06 eV), and by 0.1 at most, and had the right sign in 15 of the 15 of 0.2 eV or more. It missed 34 binding energies by 0.20 eV on average, or 0.05% (RPBE by 0.26 eV and PBEsol by 0.27 eV), and by 0.7 at most. In a change of those from one species or surface to another it missed by 0.29 eV, or 23% of the changes' mean size. That met our own marks. It had no case like this one, with such a species on this sort of substrate, so these values' errors may be larger. The scale of Ta is set in a metallic crystal, and carries over to other materials less well. On such scales r²SCAN's binding energies of gases were off from measurements by -0.1 to +0.1 eV for Sn, -1.2 to -0.3 eV for Ti, -1.1 to -0.3 eV for Cr, +0.3 to +0.4 eV for Fe and +0.2 to +0.9 eV for Co (at most 0.3%), and no other element was tested. A distance between such a line and another element's has that error too, and shifts between like compounds should be surer. On the molecules by which we chose the PAW files, r²SCAN's shifts differed on average from those of all-electron PySCF, whose whole core relaxes, by 0.04 eV for N (1%; 8 molecules; 0.02 eV in the final-state part alone), 0.05 eV for C (1%; 10 molecules; 0.03 eV in the final-state part alone) and 0.19 eV for Ta (6%; 3 molecules; 0.07 eV in the final-state part alone). In tests on Al, Cu or Ru, a line moved by 0.02 eV on average and 0.07 at most with the holes twice as far apart, at the same coverage (6 holes, in PBEsol); by 0.01 eV on average and 0.02 at most with a finer k-mesh (6 holes, in PBEsol); by 0.04 eV on average and 0.14 at most with a cutoff of 600 eV and exact projectors (6 holes, in r²SCAN). At the top of a tall species the holes' distance moved one by 0.11 eV. No thicker slab of a metal was tested. No shift of a surface species from a free molecule was checked against measurements, and such a one also has the error of the face's vacuum level. The lines are for this coverage, and include the field of the species in the other cells. In three PBEsol tests outside metals, a quarter of the coverage moved a line by 0.14 to 0.37 eV, or 14 to 27% of the species' change to the vacuum level. A line also depends on its structure: bonds 0.02 Å shorter moved one molecule's Hf 4f by 0.22 eV.", "substrate": {"about": "Its own lines are of a hole in a supercell of 128 atoms of the bulk crystal, at the slab's calculated lattice. The scales' crystals have lattices of their own, so even a pure metal's line can differ a little from the one that sets its scale.", "doubt": "Ta's levels in the clean slab's middle lie 0.8 eV higher than the bulk's, from the Fermi level in r²SCAN. So the slab is probably too thin, or too distorted, and its lines and shifts may be off by as much.", "binding_energy_eV": {"Ta 4f7/2": {"r²SCAN": 24.02, "RPBE": 23.92, "PBEsol": 23.89}, "N 1s": {"r²SCAN": 398.42, "RPBE": 398.45, "PBEsol": 398.64}}, "clean_face's_work_function_eV": {"r²SCAN": 3.28, "RPBE": 3.18, "PBEsol": 3.49}, "work_function_with_the_species_in_r²SCAN_eV": 2.75}, "lines": [{"line": "N 1s", "atom": "N1", "which_is": "N in HNMe2, bonded to H and 2 C, and to Ta of the surface", "atoms_like_it_with_itself": 1, "bond_lengths_ang": {"H": [1.02], "C": [1.47, 1.47], "surface Ta": [2.34]}, "height_over_the_clean_face's_outermost_heavy_atom_ang": 1.7, "binding_energy_eV": {"r²SCAN": 401.19, "RPBE": 401.14, "PBEsol": 401.12}, "shifts": [{"from": "the substrate's own line", "eV": {"r²SCAN": 2.77, "RPBE": 2.69, "PBEsol": 2.48}, "initial-state_part_in_r²SCAN_eV": 0.92, "final-state_part_in_r²SCAN_eV": 1.85}, {"from": "free HNMe2's N bonded to H and 2 C", "eV": {"r²SCAN": -0.39, "RPBE": -0.52, "PBEsol": -0.36}, "initial-state_part_in_r²SCAN_eV": 2.29, "final-state_part_in_r²SCAN_eV": -2.68}], "in_r²SCAN": {"bader_charge_without_and_with_the_hole_e": [-1.19, -1.27], "species'_gain_of_bader_electrons_with_the_hole": 0.45, "correction_for_the_hole's_images_already_included_eV": -0.02}}, {"line": "C 1s", "atom": "C2", "which_is": "C in HNMe2, bonded to 3 H and N", "atoms_like_it_with_itself": 2, "bond_lengths_ang": {"H": [1.09, 1.09, 1.09], "N": [1.47]}, "height_over_the_clean_face's_outermost_heavy_atom_ang": 2.3, "binding_energy_eV": {"r²SCAN": 287.02, "RPBE": 286.88, "PBEsol": 286.75}, "shifts": [{"from": "free HNMe2's C bonded to 3 H and N", "eV": {"r²SCAN": -1.11, "RPBE": -1.29, "PBEsol": -1.17}, "initial-state_part_in_r²SCAN_eV": 1.21, "final-state_part_in_r²SCAN_eV": -2.32}], "in_r²SCAN": {"bader_charge_without_and_with_the_hole_e": [0.27, -0.82], "species'_gain_of_bader_electrons_with_the_hole": 0.43, "range_of_the_like_atoms'_initial-state_shifts_from_this_one_eV": [0.0, 0.07], "correction_for_the_hole's_images_already_included_eV": -0.02}}, {"line": "Ta 4f7/2", "atom": "Ta3", "which_is": "surface Ta bonded to 5 N, and to N of the species", "atoms_like_it_with_itself": 1, "bond_lengths_ang": {"N": [2.22, 2.23, 2.24, 2.26, 2.27], "species N": [2.34]}, "height_over_the_clean_face's_outermost_heavy_atom_ang": -0.6, "binding_energy_eV": {"r²SCAN": 23.92, "RPBE": 23.78, "PBEsol": 23.74}, "shifts": [{"from": "the substrate's own line", "eV": {"r²SCAN": -0.11, "RPBE": -0.14, "PBEsol": -0.15}, "initial-state_part_in_r²SCAN_eV": -0.21, "final-state_part_in_r²SCAN_eV": 0.1}], "in_r²SCAN": {"bader_charge_without_and_with_the_hole_e": [1.86, 1.35], "correction_for_the_hole's_images_already_included_eV": 0.0}}], "agreement_of_the_functionals": {"shifts_whose_sign_they_agree_on": 4, "shifts_whose_sign_they_disagree_on": 0, "their_mean_span": "0.17 eV, or 16% of the shifts' mean size"}, "clean_face's_top_atoms'_binding_energies_in_r²SCAN_eV": ["N bonded to 5 Ta, 0.0 Å deep: 397.65", "Ta bonded to 5 N, 0.7 Å deep: 23.85", "N bonded to 5 Ta, 0.6 Å deep: 397.33"], "structure": {"about": "In Å, with z along the outward normal. The atoms with lines are numbered, and the rest of the species and the slab's nearest atoms follow.", "cell_ang": [[12.409, 0.0, 0.0], [0.0, 12.409, 0.0], [0.0, 0.0, 19.0]], "atoms": ["N1 0.00 0.00 0.00", "C2 0.00 1.34 0.62", "Ta3 -0.08 -0.10 -2.34", "C 1.02 -0.84 0.65", "H -0.85 1.91 0.24", "H -0.07 1.27 1.71", "H 0.93 1.85 0.36", "H -0.91 -0.44 0.18", "H 0.96 -1.86 0.27", "H 0.89 -0.84 1.74", "H 2.01 -0.45 0.42", "N -1.56 -1.65 -1.75", "N -1.61 1.49 -2.11", "N 0.01 -0.27 -4.57", "N 1.59 -1.63 -2.30", "N 1.53 1.50 -2.27", "Ta -2.99 -0.20 -2.39", "Ta -1.40 1.47 -4.42", "Ta 1.33 1.45 -4.46", "Ta -1.64 -1.62 -4.39", "Ta -0.14 -3.11 -2.42", "Ta -0.13 3.13 -2.43", "Ta 3.23 0.01 -2.42", "Ta 1.75 -1.62 -4.47", "N -1.54 4.59 -1.70"]}, "run_times": ["the ground state of a slab in VASP, in PBEsol and then RPBE and then r²SCAN (106 atoms): 2,815 s on 16 vCPUs (AMD EPYC).", "a core hole of a slab in VASP, in PBEsol and then RPBE and then r²SCAN, 3 runs (106 atoms): 2,422 to 3,245 s each on 16 vCPUs (AMD EPYC)."]}